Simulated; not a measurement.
{"formula": "La2RhPt3Ge4", "space_group": "P-4m2", "property": "orbital make-up of the electronic states", "method": {"name": "r²SCAN, with Löwdin's projections of the states", "program": "our DFT code", "known_error": "In our tests on 61 crystals, our DFT code and VASP agreed within 0.05 eV on a centre and 1 point on a share nine times in ten, but another choice of orbitals often changes a share by 10 to 60% of itself, and typically moves a centre by 0.1 eV, or by 0.3 for an early metal's d and 0.7 for a metal's p."}, "notes": ["Our DFT code projects the states on free atoms' orbitals, made orthogonal by Löwdin's method, and our own script averages over energy, so counts and shares are approximate.", "A shell's centre is the mean energy of the middle 80% of its filled states, over all its element's atoms, and its marks are the means around their 10% and 90% points. Its count includes its share of the bonds, so a formally empty shell has one too.", "Energies are from the Fermi level, and states are counted down to −12 eV, or −17 for La 5d, Ge 4s and Ge 4p. A shell may have gaps between its marks, so its centre is a mean and needn't be a level. Weight in a distant band can pull a mark far out, and the centre too.", "Densities of states are of both spins, and are converged to about 5%, except beside narrow peaks and in dips. Those at the Fermi level are averaged over about 0.1 eV, so beside a steep edge they take in its tail.", "The rest of the states lies in shells that aren't named, such as most elements' outer s, or in no orbital, as between the atoms. Most metals' empty p shells aren't projected on, so their neighbours' counts and shares take in part of that weight.", "The d shell of La is wide enough to take in part of the neighbours' states, so its weight in the filled states and at the Fermi level can be too high.", "The f shell of La is empty in the free atom, so its count is mixed in from other states, and its weight in the filled states and at the Fermi level depends much on the projection.", "These states are calculated without spin–orbit coupling, which would split Pt 5d.", "The remaining notes are on the crystal's structure and ground state.", "The magnetic orders were compared without spin–orbit coupling, which is strong on Rh, and can change which is lowest."], "caution": "The crystal's structure or ground state is in some doubt; see the notes after the results.", "structure": {"cell": {"a": 4.349, "c": 10.163}, "sites": [["La", "2g", 0, 0.5, 0.2549], ["Rh", "1a", 0, 0, 0], ["Pt", "1b", 0.5, 0.5, 0], ["Pt", "2g", 0, 0.5, 0.6252], ["Ge", "1c", 0.5, 0.5, 0.5], ["Ge", "1d", 0, 0, 0.5], ["Ge", "2g", 0, 0.5, 0.872]], "relaxed_in": "r²SCAN", "starting_structure": "a calculated one from the Alexandria database"}, "values": {"filled_shells": {"La 5d": {"electrons_per_atom": 2.1, "centre_eV": -2.87, "lower_mark_eV": -8.3, "upper_mark_eV": -0.4}, "La 4f": {"electrons_per_atom": 0.2, "centre_eV": -2.22, "lower_mark_eV": -5.7, "upper_mark_eV": -0.3}, "Rh 4d": {"electrons_per_atom": 8.4, "centre_eV": -2.72, "lower_mark_eV": -4.7, "upper_mark_eV": -1.2}, "Pt 5d": {"electrons_per_atom": 8.9, "centre_eV": -4.1, "lower_mark_eV": -5.9, "upper_mark_eV": -2.2}, "Ge 4s": {"electrons_per_atom": 1.4, "centre_eV": -9.22, "lower_mark_eV": -11.0, "upper_mark_eV": -3.0}, "Ge 4p": {"electrons_per_atom": 2.7, "centre_eV": -3.77, "lower_mark_eV": -6.5, "upper_mark_eV": -0.8}}, "states_at_the_fermi_level_per_eV_per_atom": 0.51, "mean_states_per_eV_per_atom_in_ranges_from_the_fermi_level": {"−1.5 to 0 eV": 0.48, "−0.3 to 0 eV": 0.46, "0 to 0.3 eV": 0.62, "0 to 1.5 eV": 0.42}, "shares_at_the_fermi_level_percent": {"Ge 4p": 27, "La 5d": 25, "Pt 5d": 18, "Rh 4d": 16, "Ge 4s": 4, "La 4f": 3, "the rest": 6}, "states_at_the_fermi_level_per_eV_per_atom_of_its_element": {"La 5d": 0.64, "La 4f": 0.084, "Rh 4d": 0.83, "Pt 5d": 0.3, "Ge 4s": 0.053, "Ge 4p": 0.34}}, "ground_state": {"method": "r²SCAN", "program": "our DFT code", "energy_above_hull_meV_per_atom": 13, "magnetic_order": "ferromagnetic", "kind_of_order_is_decided_in_this_method": false}, "notes_on_the_results": {"notes": ["Within 1.5 eV of the Fermi level the density of states, per eV and atom and averaged over about 0.1 eV, is highest (0.65) at +0.15 eV. Within 1.5 eV of the Fermi level it is lowest (0.29) at +1.20 eV.", "The remaining notes are on the crystal's structure and ground state.", "The magnetic order is undecided, since the lowest states are too close to rank with confidence. DFT often gives a metal weak moments that the real one lacks, so this one's may not be real.", "Spin–orbit coupling takes the ground state's largest spin moment from 0.37 to 0.10 μB."]}, "run_times": {"this_property": ["Our DFT code, r²SCAN single point with density of states (10 atoms, 256 k-points, 1,575-point k-mesh for the density of states, spin-polarised): 80 s on 16 vCPUs (AMD EPYC)."]}}